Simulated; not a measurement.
{"formula": "CaZn3Ga2", "space_group": "C2/m", "property": "Bader charges", "method": {"name": "r²SCAN, with Bader's analysis of the density", "program": "our DFT code", "known_error": "In our tests on over 100 crystals, our DFT code's and VASP's mean charges of an element differed by 0.01 e in the median, and by about 0.3 e at most, in perchlorates, where our DFT code's match a calculation with all the electrons."}, "notes": ["Sites are numbered by element in the order of the structure's list, and are given only where an element's atoms differ by 0.05 e or more.", "A Bader charge is not an oxidation state: in a salt it's usually smaller, and in an alloy it also counts how the atoms share the space.", "Our own script averages the atoms' charges, and gives any maximum of the density on a bond between two like atoms of a non-metal or metalloid to those atoms.", "Electrons between the atoms, as in an electride, count as an atom's unless the density has a maximum there."], "values": {"mean_charges_e": {"Ca": 1.39, "Zn": -0.08, "Ga": -0.58}, "charges_of_unlike_sites_e": {"Ga1": -0.61, "Ga2": -0.54}, "mean_basin_volumes_Å3": {"Ca": 14.8, "Zn": 16.8, "Ga": 22.6}}, "structure": {"cell": {"a": 15.46, "b": 4.064, "c": 7.705, "beta": 114.16}, "sites": [["Ca", "4i", 0.1504, 0, 0.0693], ["Zn", "4i", 0.0385, 0, 0.3769], ["Zn", "4i", 0.316, 0, 0.55], ["Zn", "4i", 0.4047, 0, 0.3201], ["Ga", "4i", 0.1958, 0, 0.6977], ["Ga", "4i", 0.4785, 0, 0.8287]], "relaxed_in": "r²SCAN", "starting_structure": "a calculated one from the Alexandria database"}, "ground_state": {"method": "r²SCAN", "program": "our DFT code", "energy_above_hull_meV_per_atom": 68, "magnetic_order": "none"}, "run_times": {"this_property": ["Our DFT code, r²SCAN single point with Bader charges (12 atoms, 432 k-points): 20 s on 16 vCPUs (AMD EPYC)."]}}